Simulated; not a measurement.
{"formula": "Mg6ZnIn2", "space_group": "P-62m", "property": "orbital make-up of the electronic states", "method": {"name": "r²SCAN, with Löwdin's projections of the states", "program": "our DFT code", "known_error": "In our tests on 61 crystals, our DFT code and VASP agreed within 0.05 eV on a centre and 1 point on a share nine times in ten, but another choice of orbitals often changes a share by 10 to 60% of itself, and typically moves a centre by 0.1 eV, or by 0.3 for an early metal's d and 0.7 for a metal's p."}, "notes": ["Our DFT code projects the states on free atoms' orbitals, made orthogonal by Löwdin's method, and our own script averages over energy, so counts and shares are approximate.", "A shell's centre is the mean energy of the middle 80% of its filled states, over all its element's atoms, and its marks are the means around their 10% and 90% points. Its count includes its share of the bonds, so a formally empty shell has one too.", "In our tests against measurement (in arXiv:1505.05245 and arXiv:2007.11150), r²SCAN put the d states of Zn and Cd 1.6 to 3.2 eV too high.", "Energies are from the Fermi level, and states are counted down to −17 eV. A shell may have gaps between its marks, so its centre is a mean and needn't be a level. Weight in a distant band can pull a mark far out, and the centre too.", "Densities of states are of both spins, and are converged to about 5%, except beside narrow peaks and in dips. Those at the Fermi level are averaged over about 0.1 eV, so beside a steep edge they take in its tail.", "These states are calculated without spin–orbit coupling, which would split In 5p."], "caution": "Some of these results are doubtful; see the notes after them.", "structure": {"cell": {"a": 8.07, "c": 3.419}, "sites": [["Mg", "3f", 0.3675, 0, 0], ["Mg", "3g", 0.7333, 0, 0.5], ["Zn", "1a", 0, 0, 0], ["In", "2d", "1/3", "2/3", 0.5]], "relaxed_in": "r²SCAN", "starting_structure": "a calculated one from the Alexandria database"}, "values": {"filled_shells": {"Zn 3d": {"electrons_per_atom": 10.0, "centre_eV": -7.59, "lower_mark_eV": -7.7, "upper_mark_eV": -7.5}, "In 5s": {"electrons_per_atom": 1.6, "centre_eV": -5.65, "lower_mark_eV": -8.0, "upper_mark_eV": -1.8}, "In 5p": {"electrons_per_atom": 3.5, "centre_eV": -2.55, "lower_mark_eV": -5.6, "upper_mark_eV": -0.5}}, "states_at_the_fermi_level_per_eV_per_atom": 0.4, "mean_states_per_eV_per_atom_in_ranges_from_the_fermi_level": {"−1.5 to 0 eV": 0.35, "−0.3 to 0 eV": 0.39, "0 to 0.3 eV": 0.36, "0 to 1.5 eV": 0.32}, "shares_at_the_fermi_level_percent": {"In 5p": 40, "In 5s": 4, "the rest": 56}, "states_at_the_fermi_level_per_eV_per_atom_of_its_element": {"Zn 3d": 0.005, "In 5s": 0.076, "In 5p": 0.72}}, "ground_state": {"method": "r²SCAN", "program": "our DFT code", "energy_above_hull_meV_per_atom": 7, "magnetic_order": "none"}, "notes_on_the_results": {"notes": ["Within 1.5 eV of the Fermi level the density of states, per eV and atom and averaged over about 0.1 eV, is highest (0.42) at the lower end of that range. Within 1.5 eV of the Fermi level it is lowest (0.26) at +0.60 eV.", "The rest of the states lies in shells that aren't named, such as most elements' outer s, or in no orbital, as between the atoms. At the Fermi level it is so large that the named shells are a poor description. Most metals' empty p shells aren't projected on, so their neighbours' counts and shares take in part of that weight."]}, "run_times": {"this_property": ["Our DFT code, r²SCAN single point with density of states (9 atoms, 250 k-points, 1,900-point k-mesh for the density of states): 24 s on 16 vCPUs (AMD EPYC)."]}}